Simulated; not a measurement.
{"formula": "NiCoPuO6", "space_group": "P-31c", "property": "orbital make-up of the electronic states", "method": {"name": "r²SCAN+U (U = 2.4 eV on Ni, 2.3 eV on Co and 1 eV on Pu), with Löwdin's projections of the states", "program": "dft", "known_error": "We haven't tested it with a U on an f shell, and without a U another choice of orbitals often changes a share by 10 to 60% of itself, and typically moves a centre by 0.1 eV, or by 0.3 for an early metal's d and 0.7 for a metal's p."}, "notes": ["The DFT code projects the states on free atoms' orbitals, made orthogonal by Löwdin's method, and our own script averages over energy, so counts and shares are approximate.", "A shell's centre is the mean energy of the middle 80% of its filled states, over all its element's atoms, and its marks are the means around their 10% and 90% points. Its count includes its share of the bonds, so a formally empty shell has one too.", "What a shell has below the lowest energy that is counted, as in the 2s bands of N, O and F, is left out, so its count can be short.", "Energies are from the valence-band top, and states are counted down to −12 eV. A shell may have gaps between its marks, so its centre is a mean and needn't be a level. Weight in a distant band can pull a mark far out, and the centre too.", "The U lowers the filled states of the shell that it acts on and raises the empty ones, so these figures depend on its size.", "In reality the 5f states of Pu are much changed by spin–orbit coupling and by correlation, which are left out, so their figures are only a rough guide.", "The shares of the highest filled and the lowest empty state are means over any states that are degenerate with them. Those within 0.3 eV can differ, since a flatter band nearby can outweigh that state.", "The rest of the states lies in shells that aren't named, such as most elements' outer s, or in no orbital, as between the atoms. Most metals' empty p shells aren't projected on, so their neighbours' counts and shares take in part of that weight.", "The d shell of Pu is wide enough to take in part of the neighbours' states, so its weight in the filled states can be too high.", "The remaining notes are on the crystal's structure and ground state.", "In our tests on oxides, the gap in r²SCAN with a U missed measured ones by 0.5 eV on average, and was about as often too wide as too narrow.", "With spin–orbit coupling a gap in r²SCAN+U is usually too narrow, so it needn't be nearer the real one than the gap without.", "r²SCAN+U can choose the wrong magnetic order, or give one to a crystal that really has none."], "caution": "The crystal's structure or ground state is in some doubt; see the notes after the results.", "values": {"filled_shells": {"Ni 3d": {"electrons_per_atom": 8.1, "centre_eV": -3.02, "lower_mark_eV": -5.5, "upper_mark_eV": -1.3}, "Co 3d": {"electrons_per_atom": 7.1, "centre_eV": -2.67, "lower_mark_eV": -5.0, "upper_mark_eV": -0.7}, "Pu 6d": {"electrons_per_atom": 1.5, "centre_eV": -4.51, "lower_mark_eV": -6.1, "upper_mark_eV": -1.8}, "Pu 5f": {"electrons_per_atom": 4.7, "centre_eV": -2.36, "lower_mark_eV": -4.5, "upper_mark_eV": -1.1}, "O 2p": {"electrons_per_atom": 4.6, "centre_eV": -3.23, "lower_mark_eV": -5.5, "upper_mark_eV": -0.8}}, "shares_within_0.3_eV_of_the_valence_band_top_percent": {"O 2p": 64, "Co 3d": 17, "Ni 3d": 8, "Pu 5f": 7, "the rest": 3}, "shares_within_0.3_eV_of_the_conduction_band_bottom_percent": {"Pu 5f": 73, "O 2p": 18, "Co 3d": 6, "the rest": 3}, "shares_of_the_highest_filled_state_percent": {"O 2p": 60, "Co 3d": 20, "Ni 3d": 12, "Pu 5f": 4, "the rest": 4}, "shares_of_the_lowest_empty_state_percent": {"Pu 5f": 81, "O 2p": 10, "Co 3d": 3, "Pu 6d": 1, "the rest": 5}, "other_spins_edge_below_the_valence_band_top_eV": 0.48, "other_spins_edge_above_the_conduction_band_bottom_eV": 0.37, "top_and_bottom_have_opposite_spins": false}, "structure": {"cell": {"a": 4.994, "c": 8.926}, "sites": [["Ni", "2b", 0, 0, 0], ["Co", "2c", "1/3", "2/3", 0.25], ["Pu", "2d", "2/3", "1/3", 0.25], ["O", "12i", 0.0155, 0.3503, 0.131]], "relaxed_in": "r²SCAN+U (U = 2.4 eV on Ni, 2.3 eV on Co and 1 eV on Pu)", "starting_structure": "a calculated one from the Alexandria database"}, "ground_state": {"method": "r²SCAN+U", "program": "dft", "energy_above_hull_meV_per_atom": 168, "magnetic_order": "ferromagnetic"}, "notes_on_the_results": {"notes": ["The remaining notes are on the crystal's structure and ground state.", "The ground state's moments on plutonium are the spins alone, without the orbital moments that spin–orbit coupling brings. The real moments on plutonium, and their order, may be quite different, or they may vanish.", "The gap depends on the magnetic order: on the k-points of the final runs in r²SCAN+U, an order with opposed spins at +6.0 meV per Ni or Pu atom has a gap about 0.4 eV wider than the given order's.", "The electrons with a U may settle in several states, and this is the lowest that a search found in this cell."]}, "run_times": {"this_property": ["r²SCAN+U single point with density of states (18 atoms, 108 k-points, 1,183-point k-mesh for the density of states, spin-polarised): 76 s on 16 vCPUs (Intel Xeon)."]}}